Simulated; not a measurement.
{"formula": "C14H12F12I2N2", "space_group": "P-1", "property": "band gap", "method": {"name": "HSE06, without phonons or spin–orbit coupling, but for the values that name the coupling", "program": "dft", "known_error": "In our tests on crystals of molecules or rare-gas atoms, HSE06's gap was 2 to 4.6 eV narrower than our G₀W₀'s and 3.8 narrower than one measured band gap, though 0.3 above one edge of absorption."}, "notes": ["The change that spin–orbit coupling makes to the gap is from HSE06 made self-consistent with it.", "Coordinates of k are in the reciprocal axes of the conventional cell."], "structure": {"cell": {"a": 5.076, "b": 9.564, "c": 10.33, "alpha": 78.3, "beta": 78.11, "gamma": 83.32}, "sites": [["C", "2i", 0.0034, 0.092, 0.2793], ["C", "2i", 0.0664, 0.9776, 0.9334], ["C", "2i", 0.1404, 0.0479, 0.1452], ["C", "2i", 0.198, 0.1236, 0.3519], ["C", "2i", 0.2526, 0.6151, 0.2856], ["C", "2i", 0.3853, 0.5142, 0.0604], ["C", "2i", 0.4806, 0.5796, 0.1685], ["H", "2i", 0.1172, 0.9924, 0.656], ["H", "2i", 0.1363, 0.8127, 0.737], ["H", "2i", 0.1957, 0.0602, 0.8722], ["H", "2i", 0.1992, 0.8798, 0.9526], ["H", "2i", 0.2676, 0.1315, 0.0859], ["H", "2i", 0.2739, 0.951, 0.165], ["N", "2i", 0.3591, 0.1495, 0.4059], ["I", "2i", 0.4093, 0.7165, 0.4207], ["F", "2i", 0.0617, 0.7054, 0.2322], ["F", "2i", 0.1394, 0.4946, 0.3515], ["F", "2i", 0.1912, 0.6047, 0.0104], ["F", "2i", 0.2807, 0.3893, 0.1221], ["F", "2i", 0.332, 0.5136, 0.7793], ["F", "2i", 0.4064, 0.2975, 0.8939]], "relaxed_in": "r²SCAN+rVV10", "starting_structure": "a measured one from the Crystallography Open Database"}, "values": {"band_gap_eV": 5.12, "gap_type": "direct", "valence_top_at": "zone-boundary point k = (0.5, 0.5, 0.5)", "conduction_bottom_at": "zone-boundary point k = (0.5, 0.5, 0.5)", "least_direct_gap_eV": 5.12, "band_gap_with_spin_orbit_eV": 4.95, "gap_type_with_spin_orbit": "indirect", "least_direct_gap_with_spin_orbit_eV": 4.99}, "ground_state": {"method": "r²SCAN+rVV10", "program": "dft", "energy_above_hull_meV_per_atom": 325, "band_gap_eV": 4.22, "band_gap_with_spin_orbit_eV": 4.06, "magnetic_order": "none"}, "notes_on_the_results": {"notes": ["The remaining notes are on the crystal's structure and ground state.", "Its volume ends 6% smaller than in the measured structure from which it began. The calculation leaves out thermal and zero-point expansion."]}, "run_times": {"this_property": ["HSE06 single point with band energies, 2 runs (42 atoms, 12 k-points): 30 s (bands at 4 k-points) and 36 s (bands at 2 k-points) on 16 vCPUs (Intel Xeon).", "HSE06+SOC single point with band energies (42 atoms, 12 k-points, bands at 2 k-points): 2.5 min on 32 vCPUs (Intel Xeon).", "Together these used 97 vCPU-minutes."]}}